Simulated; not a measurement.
{"formula": "BaBe2Si2O7", "space_group": "Pmn2_1", "property": "lattice thermal conductivity", "of": {"temperature_K": 600}, "method": {"name": "the phonons' Boltzmann equation with three-phonon, four-phonon and isotope scattering, and wave-like tunnelling between branches, on forces from r²SCAN", "program": "The DFT code, phono3py 4.13 and FourPhonon 1.3, with our own scripts for the force constants", "known_error": "In our test of r²SCAN near 300 K on 44 crystals that are bonded in three dimensions, it lay typically 13% above single crystals' measured values and 50% above polycrystals', and one in ten was off by a factor of 2."}, "notes": ["The conductivity is a mean over directions, for the perfect lattice as it is at 0 K, whether or not that survives to this temperature.", "The force constants were fitted to the forces in 70 randomly displaced supercells, with Born charges found by perturbation theory with r²SCAN.", "The strongest bonds set the cubic forces' share, which says little of a loosely held atom.", "The carriers' medians are weighted by the heat that each mode carries, and that of the free path needn't be the product of the other two. These medians follow whichever modes still carry the heat, so more scattering can raise them.", "Branches are counted from the lowest at each wavevector.", "The phonons' mesh has 243 wavevectors, and a listed mode's share of the heat is that of all its equivalent wavevectors together. The modes nearest Γ also stand for the longer waves that the mesh misses, so their shares, and those of the lowest frequencies, depend on the mesh.", "Tunnelling between branches is in the conductivity, and is left out of the shares of the heat and of the medians.", "Wavevectors q are in the reciprocal axes of the conventional cell.", "The remaining notes are on the crystal's structure and ground state.", "The gap in r²SCAN is typically 20 to 30% too narrow, by our tests."], "structure": {"cell": {"a": 11.648, "b": 4.918, "c": 4.675}, "sites": [["Ba", "2a", 0, 0.2027, 0], ["Be", "4b", 0.2491, 0.8308, 0.007], ["Si", "4b", 0.1285, 0.675, 0.5209], ["O", "2a", 0, 0.7751, 0.4093], ["O", "4b", 0.133, 0.7302, 0.8603], ["O", "4b", 0.1394, 0.3553, 0.4522], ["O", "4b", 0.2231, 0.8663, 0.3579]], "relaxed_in": "r²SCAN", "starting_structure": "a measured one from the Crystallography Open Database"}, "values": {"conductivity_W_per_m_K": 3.3, "conductivity_by_axis_W_per_m_K": {"a": 3.0, "b": 3.3, "c": 3.5}, "isotopically_pure_conductivity_W_per_m_K": 3.3, "conductivity_in_100_nm_grains_W_per_m_K": 2.8, "conductivity_by_axis_within_one_100_nm_grain_W_per_m_K": {"a": 2.6, "b": 2.8, "c": 2.9}, "frequency_below_which_heat_is_carried_in_100_nm_grains_cm-1": {"50%": 159, "90%": 556}, "percent_of_heat_by_the_lowest_three_branches_in_100_nm_grains": 34, "lattice_thermal_diffusivity_mm2_per_s": 1.0, "isochoric_heat_capacity_MJ_per_m3_K": 3.17, "heat_carriers": {"median_free_path_nm": 3.9, "median_speed_km_per_s": 2.7, "median_lifetime_ps": 2.1, "percent_of_heat_capacity_that_carries_half_the_heat": 1.7}, "frequency_below_which_heat_is_carried_cm-1": {"50%": 96, "90%": 518}, "percent_of_heat_by_frequency_cm-1": {"0 to 100": 51, "100 to 200": 13, "200 to 300": 8, "300 to 400": 6, "400 to 500": 10, "500 to 600": 6, "600 to 700": 1, "over 700": 5}, "percent_of_heat_by_branch": {"1": 17, "2": 16, "3": 12, "4": 1, "5": 3, "6": 1, "7 to 72": 49}, "modes_that_carry_the_most_heat": [{"branch": 3, "at": "q = (0, 0, 1/9)", "equivalent_wavevectors": 2, "frequency_cm-1": 55, "speed_km_per_s": 6.2, "lifetime_ps": 14, "percent_of_heat": 4.7}, {"branch": 3, "at": "q = (0, 1/9, 0)", "equivalent_wavevectors": 2, "frequency_cm-1": 52, "speed_km_per_s": 6.2, "lifetime_ps": 14, "percent_of_heat": 4.1}, {"branch": 1, "at": "q = (0, 1/9, 0)", "equivalent_wavevectors": 2, "frequency_cm-1": 30, "speed_km_per_s": 3.8, "lifetime_ps": 30, "percent_of_heat": 3.5}, {"branch": 2, "at": "q = (0, 1/9, 1/9)", "equivalent_wavevectors": 4, "frequency_cm-1": 44, "speed_km_per_s": 3.3, "lifetime_ps": 21, "percent_of_heat": 3.4}, {"branch": 1, "at": "q = (0, 0, 1/9)", "equivalent_wavevectors": 2, "frequency_cm-1": 30, "speed_km_per_s": 3.7, "lifetime_ps": 29, "percent_of_heat": 3.2}, {"branch": 1, "at": "q = (1/3, 1/9, 0)", "equivalent_wavevectors": 4, "frequency_cm-1": 45, "speed_km_per_s": 3.1, "lifetime_ps": 18, "percent_of_heat": 2.9}, {"branch": 2, "at": "q = (1/3, 1/9, 0)", "equivalent_wavevectors": 4, "frequency_cm-1": 49, "speed_km_per_s": 3.5, "lifetime_ps": 11, "percent_of_heat": 2.2}, {"branch": 2, "at": "q = (1/3, 0, 1/9)", "equivalent_wavevectors": 4, "frequency_cm-1": 49, "speed_km_per_s": 3.1, "lifetime_ps": 13, "percent_of_heat": 2.2}], "heat_capacity_weighted_anharmonic_linewidth_percent_of_frequency": 2.4, "cubic_forces_at_classical_thermal_displacements_percent_of_harmonic": 19, "four_phonon_percent_of_heat_carrying_phonons_scattering": 11, "tunnelling_percent_of_conductivity": 20}, "ground_state": {"method": "r²SCAN", "program": "dft", "energy_above_hull_meV_per_atom": 0, "magnetic_order": "none"}, "notes_on_the_results": {"notes": ["The conductivity would be 11% higher without four-phonon scattering, and unchanged in the relaxation-time approximation.", "Our own correction for the longest sound waves, which phono3py's mesh samples poorly, gives 12% of the conductivity.", "The grains' walls are taken to scatter every phonon. The conductivity in grains includes 0.66 W/(m K) of tunnelling, which was calculated again with the walls' scattering added to the modes' widths. The values by axis within one grain include tunnelling.", "Tunnelling isn't calculated again for the mean values without four-phonon scattering and with one isotope of each element, but is held at 0.65 W/(m K).", "By the fitted force constants, the lowest optical mode at Γ is 74 cm⁻¹, moving the atoms mostly along b, with 97% of its kinetic energy on Ba; and the lowest mode of the waves that double the cell, at q = (1/2, 0, 0), is 54 cm⁻¹, moving the atoms mostly along b, with 62% of its kinetic energy on Ba, 23% on O and 11% on Si. A mode can be low because its atoms are heavy, so these shares needn't show which atom is held most loosely.", "A separate calculation of its harmonic spectrum, by frozen waves, found no imaginary mode at its own wavevectors."]}, "run_times": {"this_property": ["Drawing of randomly displaced supercells: 2 s on 4 vCPUs (AMD EPYC).", "r²SCAN single point, 72 runs: from 9 s (72 atoms, 4 k-points) to 99 s (120 atoms, 4 k-points) on 4 vCPUs, summing to 34 min.", "r²SCAN single point (120 atoms, 2×2×2 k-mesh): 31 s on 16 vCPUs (AMD EPYC).", "r²SCAN single point (120 atoms, 2×2×2 k-mesh): 3 s on one H100 GPU.", "r²SCAN DFPT permittivity and Born charges with their ground state (24 atoms, 32 k-points, further k-points of its own for the field's response): 24 s on 4 vCPUs (AMD EPYC).", "phono3py and FourPhonon, phonon Boltzmann transport with three-phonon scattering and randomly sampled four-phonon processes, after a fit of force constants to given forces (24 atoms, 243 three-phonon q-points): 11 min on 16 vCPUs (Intel Xeon).", "Together these used 5.5 vCPU-hours and 3 s of an H100."]}}